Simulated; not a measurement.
{"formula": "C6O10N10F2", "space_group": "P2_1/c", "property": "Bader charges", "method": {"name": "r²SCAN+rVV10, with Bader's analysis of the density", "program": "our DFT code", "known_error": "In our tests on over 100 crystals, our DFT code's and VASP's mean charges of an element differed by 0.01 e in the median, and by about 0.3 e at most, in perchlorates, where our DFT code's match a calculation with all the electrons."}, "notes": ["Sites are numbered by element in the order of the structure's list, and are given only where an element's atoms differ by 0.05 e or more.", "A Bader charge is not an oxidation state: in a salt it's usually smaller, and in an alloy it also counts how the atoms share the space.", "Our own script averages the atoms' charges, and gives any maximum of the density on a bond between two like atoms of a non-metal or metalloid to those atoms.", "The remaining notes are on the crystal's structure and ground state.", "In a crystal of molecules, the gap in r²SCAN+rVV10 was typically 35 to 45% narrower than by G₀W₀ in our tests."], "values": {"mean_charges_e": {"C": 0.96, "O": -0.39, "N": -0.06, "F": -0.65}, "charges_of_unlike_sites_e": {"C1": 1.08, "C2": 1.14, "C3": 0.67, "O1": -0.4, "O2": -0.43, "O3": -0.42, "O4": -0.29, "O5": -0.41, "N1": 0.54, "N2": -0.46, "N3": -0.45, "N4": 0.55, "N5": -0.46}, "mean_basin_volumes_Å3": {"C": 6.1, "O": 15.5, "N": 11.0, "F": 13.6}}, "structure": {"cell": {"a": 7.104, "b": 7.616, "c": 14.172, "beta": 118.42}, "sites": [["C", "4e", 0.199, 0.138, 0.0081], ["C", "4e", 0.2331, 0.2422, 0.6909], ["C", "4e", 0.2761, 0.2463, 0.5982], ["O", "4e", 0.0645, 0.7097, 0.7813], ["O", "4e", 0.0717, 0.5761, 0.919], ["O", "4e", 0.3355, 0.539, 0.2691], ["O", "4e", 0.4336, 0.1915, 0.5065], ["O", "4e", 0.4394, 0.6762, 0.6585], ["N", "4e", 0.0072, 0.1691, 0.6599], ["N", "4e", 0.0491, 0.0045, 0.973], ["N", "4e", 0.3004, 0.1747, 0.9537], ["N", "4e", 0.3933, 0.1119, 0.7767], ["N", "4e", 0.419, 0.143, 0.5955], ["F", "4e", 0.2565, 0.1048, 0.2386]], "relaxed_in": "r²SCAN+rVV10", "starting_structure": "a measured one from the Crystallography Open Database"}, "ground_state": {"method": "r²SCAN+rVV10", "program": "our DFT code", "energy_above_hull_meV_per_atom": 909, "magnetic_order": "none"}, "notes_on_the_results": {"notes": ["The basins leave out 3% of the cell, where the density is under 0.001 electrons per bohr³."]}, "run_times": {"this_property": ["Our DFT code, r²SCAN+rVV10 single point with Bader charges (56 atoms, 75 k-points): 48 s on 16 vCPUs (Intel Xeon)."]}}